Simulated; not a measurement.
{"formula": "Sc2Co3Ni", "space_group": "R-3m", "property": "magnetic ground state among collinear orders", "method": {"name": "r²SCAN", "program": "dft", "known_error": "On metals of V to Ni other than oxides and halides in our tests, it told rightly whether a magnet has a net moment or is an antiferromagnet in 82 of 96, made strong magnets' net moments 14% too large on average, and gave moments to 13 of 22 that have no magnetic order. Its competing phases and elements may have used any of our builds. Put on one zero, their energies agreed within 0.13 meV per atom in nine of ten, but about one magnetic run in fifty ended in another state."}, "notes": ["The moments are spins alone, and a site's is that within a sphere whose radius is about 0.4 of its atom's shortest bond.", "Moments that are too large can reverse the polarisation's sign, as they do in iron.", "In our tests r²SCAN made most magnetic metals' net moments too large, a few by over half. A weak moment can be several times too large, and even a large one may not be real."], "caution": "Some of these results are doubtful; see the notes after them.", "structure": {"cell": {"a": 4.773, "c": 12.473}, "sites": [["Sc", "6c", 0, 0, 0.3797], ["Co", "9d", 0.5, 0, 0.5], ["Ni", "3a", 0, 0, 0]], "relaxed_in": "r²SCAN", "starting_structure": "a calculated one from the Alexandria database"}, "values": {"magnetic_order": "ferromagnetic", "kind_of_order_is_decided_in_this_method": true, "net_moment_μB_per_formula_unit": 3.14, "magnetisation_T": 0.45, "site_moments_μB": {"Sc": -0.33, "Co": 1.56}, "spin_polarisation_at_fermi_level_percent": -22, "list_of_orders": [{"order": "parallel spins", "energy_meV_per_magnetic_atom": 0}, {"order": "spins opposed in none of the Co–Co pairs at 2.39 Å and half at 4.38 Å", "energy_meV_per_magnetic_atom": 11.2}, {"order": "spins opposed in none of the Co–Co pairs at 2.39 Å and all at 4.38 Å", "energy_meV_per_magnetic_atom": 23}, {"order": "spins opposed in 1/3 of the Co–Co pairs at 2.39 Å and 1/3 at 4.38 Å", "energy_meV_per_magnetic_atom": 150}]}, "ground_state": {"method": "r²SCAN", "program": "dft", "energy_above_hull_meV_per_atom": 0}, "notes_on_the_results": {"notes": ["By their coarse meshes of k-points, the list's energies can be several meV off.", "The polarisation is averaged over about 0.1 eV, and is negative since it favours the minority spin.", "The opposed moments on Sc are too small to count in the order's name, and over 0.5 μB they would make it ferrimagnetic.", "This is the lowest state found from 11 collinear starts. The list's distances and energies, per Co, are from rougher runs with fewer k-points, on the structure relaxed from parallel spins. With the two compared states relaxed and with the full k-points, the best other state of short period (spins opposed in none of the pairs at 2.39 Å and all at 4.38 Å) lies 22 meV per Co higher. An order that turns over less often, as with two layers up and two down, or unevenly, as with one spin in four, lies closer to parallel spins, at +11.3 meV per Co with the full k-points, but isn't counted as the best other state. The list leaves out further states, from +160 up."]}}